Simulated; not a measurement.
{"formula": "C13H11NSSe", "space_group": "P-1", "property": "electric field gradients and quadrupole couplings", "method": {"name": "r²SCAN+rVV10", "program": "dft", "known_error": "In our tests on 74 crystals, 83 quadrupole couplings of various elements lay typically 10% from the measured ones, and within 25% four times in five, though small ones can be far off."}, "notes": ["The gradients are for atoms at rest. Vzz is the tensor's principal value of largest size. A coupling is the size of eQVzz/h, for the isotope's tabulated quadrupole moment Q (Stone, IAEA, INDC(NDS)-0833, 2021). A site's number counts its element's sites in the structure's order.", "Our tests had no ²H, and no ¹⁴N in a molecule. Where water or a CH₃, NH₃ or NH₄ group turns, a measured coupling is an average, and can be far smaller.", "The remaining notes are on the crystal's structure and ground state.", "In a crystal of molecules, the gap in r²SCAN+rVV10 was typically 35 to 45% narrower than by G₀W₀ in our tests."], "caution": "Some of these results are doubtful; see the notes after them.", "structure": {"cell": {"a": 8.553, "b": 8.679, "c": 9.138, "alpha": 75.76, "beta": 70.74, "gamma": 62.7}, "sites": [["C", "2i", 0.1215, 0.1902, 0.4589], ["C", "2i", 0.1222, 0.0655, 0.5956], ["C", "2i", 0.1312, 0.9571, 0.708], ["C", "2i", 0.1865, 0.3298, 0.8052], ["C", "2i", 0.1897, 0.4803, 0.8238], ["C", "2i", 0.2282, 0.1835, 0.9179], ["C", "2i", 0.2333, 0.4908, 0.9561], ["C", "2i", 0.2722, 0.6548, 0.0932], ["C", "2i", 0.2729, 0.189, 0.0471], ["C", "2i", 0.2757, 0.3427, 0.071], ["C", "2i", 0.3153, 0.517, 0.2153], ["C", "2i", 0.3164, 0.3605, 0.2024], ["C", "2i", 0.3598, 0.7543, 0.3367], ["H", "2i", 0.0364, 0.3242, 0.4862], ["H", "2i", 0.0768, 0.1646, 0.372], ["H", "2i", 0.1473, 0.8565, 0.806], ["H", "2i", 0.1549, 0.3216, 0.7026], ["H", "2i", 0.1617, 0.5933, 0.7372], ["H", "2i", 0.2267, 0.0652, 0.9004], ["H", "2i", 0.2228, 0.8538, 0.3378], ["H", "2i", 0.2684, 0.7797, 0.0997], ["H", "2i", 0.3094, 0.075, 0.1319], ["H", "2i", 0.4036, 0.7662, 0.4311], ["H", "2i", 0.4559, 0.768, 0.2268], ["N", "2i", 0.2334, 0.6429, 0.9703], ["Se", "2i", 0.3756, 0.1703, 0.3639], ["S", "2i", 0.3655, 0.538, 0.3786]], "relaxed_in": "r²SCAN+rVV10", "starting_structure": "a measured one from the Crystallography Open Database"}, "values": {"sites": {"C1": {"Vzz_1e21_V_per_m2": 2.31, "asymmetry": 0.75}, "C2": {"Vzz_1e21_V_per_m2": -2.34, "asymmetry": 0.05}, "C3": {"Vzz_1e21_V_per_m2": -2.93, "asymmetry": 0.16}, "C4": {"Vzz_1e21_V_per_m2": 2.95, "asymmetry": 0.16}, "C5": {"Vzz_1e21_V_per_m2": 2.9, "asymmetry": 0.33}, "C6": {"Vzz_1e21_V_per_m2": 3.22, "asymmetry": 0.13}, "C7": {"Vzz_1e21_V_per_m2": 2.14, "asymmetry": 0.96}, "C8": {"Vzz_1e21_V_per_m2": 2.57, "asymmetry": 0.53}, "C9": {"Vzz_1e21_V_per_m2": 2.57, "asymmetry": 0.36}, "C10": {"Vzz_1e21_V_per_m2": 2.69, "asymmetry": 0.22}, "C11": {"Vzz_1e21_V_per_m2": -2.27, "asymmetry": 0.7}, "C12": {"Vzz_1e21_V_per_m2": -2.08, "asymmetry": 0.22}, "C13": {"Vzz_1e21_V_per_m2": 2.72, "asymmetry": 0.02}, "H1": {"Vzz_1e21_V_per_m2": 2.74, "asymmetry": 0.02, "isotope": "2H", "quadrupole_coupling_size_MHz": 0.189, "highest_NQR_line_MHz": 0.143}, "H2": {"Vzz_1e21_V_per_m2": 2.71, "asymmetry": 0.01, "isotope": "2H", "quadrupole_coupling_size_MHz": 0.188, "highest_NQR_line_MHz": 0.141}, "H3": {"Vzz_1e21_V_per_m2": 2.6, "asymmetry": 0.02, "isotope": "2H", "quadrupole_coupling_size_MHz": 0.18, "highest_NQR_line_MHz": 0.136}, "H4": {"Vzz_1e21_V_per_m2": 2.92, "asymmetry": 0.06, "isotope": "2H", "quadrupole_coupling_size_MHz": 0.202, "highest_NQR_line_MHz": 0.155}, "H5": {"Vzz_1e21_V_per_m2": 2.9, "asymmetry": 0.06, "isotope": "2H", "quadrupole_coupling_size_MHz": 0.201, "highest_NQR_line_MHz": 0.154}, "H6": {"Vzz_1e21_V_per_m2": 2.89, "asymmetry": 0.06, "isotope": "2H", "quadrupole_coupling_size_MHz": 0.2, "highest_NQR_line_MHz": 0.153}, "H7": {"Vzz_1e21_V_per_m2": 2.76, "asymmetry": 0.03, "isotope": "2H", "quadrupole_coupling_size_MHz": 0.191, "highest_NQR_line_MHz": 0.144}, "H8": {"Vzz_1e21_V_per_m2": 2.83, "asymmetry": 0.09, "isotope": "2H", "quadrupole_coupling_size_MHz": 0.196, "highest_NQR_line_MHz": 0.151}, "H9": {"Vzz_1e21_V_per_m2": 2.87, "asymmetry": 0.07, "isotope": "2H", "quadrupole_coupling_size_MHz": 0.198, "highest_NQR_line_MHz": 0.152}, "H10": {"Vzz_1e21_V_per_m2": 2.76, "asymmetry": 0.05, "isotope": "2H", "quadrupole_coupling_size_MHz": 0.191, "highest_NQR_line_MHz": 0.145}, "H11": {"Vzz_1e21_V_per_m2": 2.8, "asymmetry": 0.03, "isotope": "2H", "quadrupole_coupling_size_MHz": 0.193, "highest_NQR_line_MHz": 0.146}, "N": {"Vzz_1e21_V_per_m2": -9.34, "asymmetry": 0.3, "Vzz_axis": "at 58° to its shortest bond (to C)", "isotope": "14N", "quadrupole_coupling_size_MHz": 4.61, "highest_NQR_line_MHz": 3.81}, "Se": {"Vzz_1e21_V_per_m2": -65.1, "asymmetry": 0.45}, "S": {"Vzz_1e21_V_per_m2": -22.6, "asymmetry": 0.8, "isotope": "33S", "quadrupole_coupling_size_MHz": 37.9, "highest_NQR_line_MHz": 20.9}}}, "ground_state": {"method": "r²SCAN+rVV10", "program": "dft", "energy_above_hull_meV_per_atom": 273, "magnetic_order": "none"}, "notes_on_the_results": {"notes": ["By Löwdin's projections, N's p orbital along the axis of Vzz holds 1.60 electrons, and the two across it 1.14 each on average. These counts move charge from anions to cations, so they compare only between sites with like neighbours, and to about 0.03 electron. In our tests such counts followed large changes of a gradient, but not always those of about 10%.", "Where the asymmetry is near 1, Vzz's sign and axis say little."]}, "run_times": {"this_property": ["r²SCAN+rVV10 single point with electric field gradients (54 atoms, 80 k-points): 26 s on 16 vCPUs (Intel Xeon).", "r²SCAN+rVV10 single point (54 atoms, 80 k-points): 45 s on 16 vCPUs (Intel Xeon).", "Together these used 19 vCPU-minutes."]}}